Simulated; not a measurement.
{"formula": "SrZn2Sn2", "space_group": "I4/mmm", "property": "plasma frequency and Fermi velocity", "method": {"name": "r²SCAN", "program": "The DFT code and BoltzTraP2 26.3.1", "known_error": "In our tests on 28 metals, its plasma frequencies missed the measured ones by 13% in the median and were mostly too high, most of all in the magnets Fe and FeSn, at 1.7 and 2.6 times the measured."}, "notes": ["BoltzTraP2 interpolated the bands from 16422 irreducible k-points. The sums over the Fermi surface are at 300 K, without spin–orbit coupling. The plasma frequency is Drude's, unscreened. All electrons are taken to have one mean free path λ, which isn't calculated. Correlations that make electrons heavier are left out."], "caution": "The crystal's structure or ground state is in some doubt; see the notes after the results.", "values": {"plasma_frequency_eV": 5.22, "rms_fermi_velocity_1e5_m_per_s": 9.96, "resistivity_times_mean_free_path_1e-16_ohm_m2": 19.8, "lowest_plasma_frequency_eV": 2.29, "highest_plasma_frequency_eV": 6.18, "resistivity_times_mean_free_path_along_best_axis_1e-16_ohm_m2": 14.6, "resistivity_times_mean_free_path_along_worst_axis_1e-16_ohm_m2": 69.4}, "structure": {"cell": {"a": 4.6, "c": 11.45}, "sites": [["Sr", "2a", 0, 0, 0], ["Zn", "4e", 0, 0, 0.3944], ["Sn", "4d", 0, 0.5, 0.25]], "relaxed_in": "r²SCAN", "starting_structure": "a calculated one from the Alexandria database"}, "ground_state": {"method": "r²SCAN", "program": "dft", "energy_above_hull_meV_per_atom": 25, "magnetic_order": "none"}, "notes_on_the_results": {"notes": ["The plasma frequency is 6.18 eV in the ab plane and 2.29 along c, with a root mean square of 5.22. On their own k-mesh, these sums have 0.25 states per eV and atom at the Fermi level.", "The resistivity times λ is 14.6 × 10⁻¹⁶ Ω m² in the ab plane and 69.4 along c, with a harmonic mean of 19.8.", "The remaining notes are on the crystal's structure and ground state.", "The crystal lies 25 meV per atom above another structure of this formula, one from the Materials Project in space group P2_1/m."]}, "run_times": {"this_property": ["r²SCAN single point with band energies, 8 runs (5 atoms, 400 k-points): from 20 s (bands at 153 k-points) to 41 s (bands at 320 k-points) on 4 vCPUs (Intel Xeon), summing to 4.3 min.", "r²SCAN single point with band energies, 10 runs (5 atoms, 400 k-points): from 8 s (bands at 387 k-points) to 47 s (bands at 2,669 k-points) on 16 vCPUs, summing to 4.1 min.", "BoltzTraP2, band interpolation and Boltzmann transport, 5 runs (5 atoms, 4 bands): from 16 s (153 irreducible k-points) to 1.8 min (2,669 irreducible k-points) on 4 vCPUs (AMD EPYC), summing to 3.0 min.", "BoltzTraP2, band interpolation and Boltzmann transport, 2 runs (5 atoms, 4 bands): 4.1 min (7,119 irreducible k-points) and 32 min (16,422 irreducible k-points) on 32 vCPUs.", "Together these used 21 vCPU-hours."]}}